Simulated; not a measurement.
{"fragment": "SiBr3Cl", "formula": "SiBr3Cl", "face": "tetragonal WSi₂(112)", "about": "Part of a network of reactions for the thermal atomic layer deposition of WSi2 on itself. The slab was cut from the crystal at rev-vdW-DF2's lattice (a = 3.226, c = 7.858 Å), and is 8.4 Å thick, with its lowest 57% of atoms held and Si outermost. In rev-vdW-DF2 it had the lowest surface energy of 19 endings of 9 low-index faces that aren't polar, each in its smallest cell, at chemical potentials midway between those of the film's equilibria with its two neighbouring solids. In rev-vdW-DF2's tests of this slab with Cl, CO and an adatom, a finer k-mesh than the energies' moved an energy of adsorption by up to 0.005 eV (0.3%), a wider cell (where the site was the same) by 0.04 eV (2.4%), and more held layers by 0.09 eV (5.5%), where the percentages are of those energies' mean size. Its outer atoms shift off their symmetric places, in patterns that lie within 0.02 eV a cell of one another. The film is taken to be this form of the crystal, though it may grow in another, or be amorphous.", "method": "Plane-wave PAW DFT. rev-vdW-DF2 made the structures and vibrations, from starts that learned potentials proposed, and r²SCAN+rVV10, optB88-vdW and RPBE are single points on those structures. optB88-vdW is close kin to rev-vdW-DF2, so their agreement shows little, and RPBE has no dispersion, so it binds large fragments too weakly. A star marks what is adsorbed. Each fragment is alone in its cell on a clean face, where a film that grows is crowded and rough. Energies are electronic, with no zero-point energy unless they say so. The slab is W24Si60, with its lowest 48 atoms held, in a cell of 1.24 nm² by 27.5 Å, with a dipole correction. Its k-mesh is 2×2 shifted for structures and 3×3 for energies, which are extrapolated from a Gaussian smearing of 0.2 eV. Each energy had a search for lower electronic states. rev-vdW-DF2's also tested for a magnet, and the other methods have spin only where it found one. Free molecules and solids were relaxed in rev-vdW-DF2 too, in cells and meshes of their own, and each method has one cutoff for them and the slab. Atoms count as bonded within 1.22 times the sum of their covalent radii plus 0.1 Å, and hollows of different stacking aren't told apart. Wavenumbers are with the slab held still, so by the reduced mass the stretch of a bond to one of its atoms is too low, by up to about half where that atom is much the lighter.", "search": "The learned potential PET-MAD relaxed 64 starts, which were made by bringing the free molecule down onto the face, so a form that lies behind a barrier isn't among them. It then tried 32 changes to the lowest. Another learned potential relaxed 96 more starts. DFT relaxed 5 of the proposed structures.", "known_errors": ["Against 9 binding energies of H, O and small molecules on Ru, Rh and Ir, derived from measurements, the mean absolute error was 0.33 eV (29% of the mean size) in rev-vdW-DF2, 0.49 (43%) in r²SCAN+rVV10, 0.33 (29%) in optB88-vdW and 0.29 (25%) in RPBE. In rev-vdW-DF2, all of them were too strong. RPBE's error is mostly that of NH₃ and two alkanes, which it binds too weakly or not at all. In rev-vdW-DF2, 7 differences between them of over 0.2 eV (0.61 on average) were 25% off, and 100% had the right sign. So rev-vdW-DF2 missed our pass mark (0.2 eV and 25%, with differences under 50% off and 85% right in sign). Trends between faces are barely tested. No measured case had a halogen, a precursor or a large ligand, or was on Mo or a compound.", "A random 75 early fragments were searched again, about three times as hard and from another seed. In rev-vdW-DF2 that found a state over 0.1 eV lower (3% of a mean formation energy) in 6 of them, by at most 0.8 eV. The larger ones among them had had about 50 to 65 starts on PET-MAD, where later ones have 112."], "adsorption_energy_eV": {"reaction": "SiBr3Cl(g) → SiBr3Cl*", "rev-vdW-DF2": -0.52, "r²SCAN+rVV10": -0.53, "optB88-vdW": -0.64, "RPBE": 0.27, "range": "0.91 eV, 186% of their mean size (0.12 eV without RPBE)", "signs": "differ, but only by RPBE's"}, "formation_energy_eV": {"reaction": "HCl(g) + SiH4(g) + 3 HBr(g) → SiBr3Cl* + 4 H2(g)", "rev-vdW-DF2": -3.55, "r²SCAN+rVV10": -3.71, "optB88-vdW": -3.76, "RPBE": -2.38, "range": "1.38 eV, 41% of their mean size (0.21 eV without RPBE)", "signs": "agree"}, "desorption": {"about": "Whole, by detailed balance with an ideal gas, assuming that every collision sticks with no barrier, on 15 sites a nm². It may react sooner. The adsorbate's atoms vibrate harmonically on a rigid slab, with imaginary modes and those under 50 cm⁻¹ raised to that, which understates the entropy of what is loosely bound.", "°C": [200, 300, 400], "rev-vdW-DF2_zero_point_change_on_adsorbing_eV": 0.02, "free_energy_of_adsorption_at_10_Pa_eV": {"rev-vdW-DF2": [0.79, 1.05, 1.3], "r²SCAN+rVV10": [0.78, 1.03, 1.29], "optB88-vdW": [0.67, 0.93, 1.19]}, "log10_rate_constant_per_s": {"rev-vdW-DF2": [12.1, 12.8, 13.4], "r²SCAN+rVV10": [11.9, 12.7, 13.2], "optB88-vdW": [10.8, 11.8, 12.5], "range": [1.3, 1.0, 0.9]}, "unbound_at_this_structure_or_too_weakly_bound_for_a_rate_in": ["RPBE"]}, "in_rev-vdW-DF2": {"bonded": "no bond to the slab", "bonds_to_the_slab_Å": "none, and the nearest contact is 3.62 Å", "own_bonds_Å": {"Cl1–Si2": 2.04, "Si2–Br3": 2.22, "Si2–Br4": 2.21, "Si2–Br5": 2.21}, "bader_charge_e": -0.03, "bader_charges_e": {"Cl1": -0.71, "Si2": 2.58, "Br3": -0.63, "Br4": -0.63, "Br5": -0.64}, "work_function_eV": {"clean": 4.63, "with_it": 4.55}, "largest_move_of_a_slab_atom_Å": 0.03, "wavenumbers_cm-1": "7 12 15 26 29 31 91 92 143 146 148 263 458 460 562", "structure_Å": "Cl1 0.00 0.00 5.82; Si2 0.23 -0.17 3.80; Br3 1.62 -1.83 3.36; Br4 1.06 1.72 2.99; Br5 -1.74 -0.57 2.86"}, "run_times": ["a search for a fragment's poses with the learned potential PET-MAD (89 atoms): 274 s on 16 vCPUs (AMD EPYC).", "relaxations with a learned potential, and not DFT (89 atoms): 11 s on one shared H100.", "rev-vdW-DF2 relaxation of a slab, 6 runs (84 to 89 atoms): 26 to 732 s each on 16 vCPUs (AMD EPYC, Intel Xeon).", "rev-vdW-DF2 single point on a slab, with a search for lower electronic states, 3 runs (84 to 89 atoms): 15 to 298 s each on 16 vCPUs (AMD EPYC).", "r²SCAN+rVV10 single point on a slab, with a search for lower electronic states, 2 runs (84 to 89 atoms): 90 to 169 s each on 16 vCPUs (AMD EPYC, Intel Xeon).", "optB88-vdW single point on a slab, with a search for lower electronic states, 2 runs (84 to 89 atoms): 30 to 35 s each on 16 vCPUs (AMD EPYC).", "RPBE single point on a slab, with a search for lower electronic states, 2 runs (84 to 89 atoms): 28 to 39 s each on 16 vCPUs (AMD EPYC, Intel Xeon).", "rev-vdW-DF2 force constants of an adsorbate by finite differences in the DFT code (89 atoms): 481 s on 16 vCPUs (AMD EPYC)."]}